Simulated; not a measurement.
{"formula": "Sr5CaAl2O8F2", "space_group": "Fmm2", "property": "point defect", "of": {"defect": "interstitial H"}, "method": {"name": "r²SCAN supercell at one k-point, searched from several starting structures in PBEsol, relaxed in VASP, given its energies by single points in our DFT code, corrected for its size, and set against HSE06's band edges", "program": "VASP 6.6.1 for the supercells' structures, with our DFT code for their energies, our DFT code for the band edges and the permittivity, and pydefect 0.10.1 for the correction", "known_error": "Hydrogen's levels were 0.07 eV from measured ones on average in eight semiconductors, though in wide gaps it came out deep where a shallow state is also seen; formation energies were 0.5 eV off for Schottky and Frenkel pairs, nearly all in halides, and a like calculation of neutral oxygen vacancies was 0.8 eV off. All those tests but the oxygen vacancies' had VASP's energies for the supercells, and not our DFT code's. The cells weren't relaxed again in our DFT code, which would usually change the energies only slightly."}, "notes": ["Charges from +1 to −1 were calculated, in a supercell of 72 atoms whose images lie 9.5 Å apart. There, at one mean-value k-point, away from Γ, VASP relaxed eleven defect structures with PBEsol, and then, with r²SCAN, the best at each charge that the defect held. A relaxation stops, often at its first step in the second functional, once it is predicted to gain under 4 meV more in the first or 8 meV in the second, and that gain is counted. One that runs out of steps may have up to 50 meV left. The size correction (after Kumagai and Oba) uses a static permittivity of 16.1 to 17.1 by axis.", "Only its likeliest places were calculated, so a lower one may have been missed. Only the nearest neighbours are listed, so longer bonds may be left out. HSE06 often makes so wide a gap too narrow, by a few tenths of an eV or, in the widest, by over 2 eV, so levels may lie further from one edge or both than is given, and one just inside the true gap may be missed. The edges' error also passes into the formation energies of charged states, and of those with a shallow or localised carrier.", "The remaining notes are on the crystal's structure and ground state.", "The gap in r²SCAN is typically 20 to 30% too narrow, by our tests."], "structure": {"cell": {"a": 9.514, "b": 11.077, "c": 9.41}, "sites": [["Sr", "4a", 0, 0, 0], ["Sr", "8b", 0.25, 0.25, 0.0903], ["Sr", "8d", 0.1678, 0, 0.3359], ["Ca", "4a", 0, 0, 0.6623], ["Al", "8c", 0, 0.2497, 0.3366], ["O", "8c", 0, 0.1471, 0.4831], ["O", "8c", 0, 0.1466, 0.1934], ["O", "16e", 0.1418, 0.1473, 0.8327], ["F", "8d", 0.2441, 0, 0.5872]], "relaxed_in": "r²SCAN", "starting_structure": "a calculated one from the Materials Project"}, "values": {"host_band_gap_eV": 5.99, "stable_charges": [1, -1], "transition_levels": [{"charges": "+1/-1", "above_valence_band_eV": 4.08, "below_conduction_band_eV": 1.92}], "formation_energy_with_fermi_level_at_valence_band_top_eV": {"+1": -2.04, "-1": 6.12}, "formation_energy_with_fermi_level_in_mid_gap_eV": 0.96, "growth_for_these_energies": {"favours_the_defect": "most", "chemical_potentials_from_elements_at_0_K_eV": {"H": -0.71}, "in_equilibrium_with": ["H₂ gas at 1000 K and 1 bar"]}}, "ground_state": {"method": "r²SCAN", "program": "our DFT code", "energy_above_hull_meV_per_atom": 9, "magnetic_order": "none"}, "notes_on_the_results": {"notes": ["Aligned by the mean electrostatic potential, HSE06's valence-band top lies 0.77 eV below r²SCAN's, and its conduction-band bottom 0.08 eV above r²SCAN's, whose gap is 5.14 eV with the supercell's settings. Unless it is said below, a deep level stays put while those edges move, so its depth changes by that edge's shift.", "The formation energies and levels are from single points in our DFT code with r²SCAN, at the same k-point, on the structures that VASP relaxed: the perfect cell's and the defect's at charges of +1, 0 and −1, and also as the trapped electron distorts it. The elements' energies are our DFT code's too, as the chemical potentials are. The structures, the spins, the orbitals that decide which states count and the relaxation that follows a capture are VASP's. So are r²SCAN's own gap and band edges above.", "The level (+1/−1) takes more than one electron at once (negative U), and there the charge 0 lies 0.38 eV higher with its electron self-trapped (and its self-interaction taken out).", "At a charge of +1, it has 1 O at 1.07 Å. At a charge of −1, it has 1 Al at 2.06 Å, 1 Ca at 2.10 Å, 2 Sr at 2.18 to 2.50 Å, 1 O at 2.19 Å and 1 F at 2.47 Å, and one O atom has moved 0.9 Å away from it.", "The following capture's numbers are only for information, and aren't settled, since one of its two states is never stable. At a charge of 0 the defect can capture a hole from the valence-band top, which frees 4.46 eV. The atoms then move, by 4.2 amu^½ Å in mass-weighted distance, and give 3.86 eV to phonons, so the emission peaks at 0.59 eV. Of that relaxation, 0.46 eV is the correction for the cell's size, mostly for the ions' polarisation beyond it. The motion and its forces are only those within the cell. By the forces that set off that motion, the phonons' mean energy is 141 meV, and so the Huang–Rhys factor is 27. That makes the band 1.74 eV wide at half its height in the cold, and 1.75 eV at 300 K. The two states' parabolas cross 0.02 eV up, which is the classical barrier to capture without light. Any error in HSE06's gap passes into these energies. This capture is at the level (+1/0), 4.46 eV above the valence-band top and 1.54 eV below the conduction-band bottom. That isn't among the levels above, since the state at a charge of 0 misses being stable by 0.38 eV where it comes nearest. In that state the electron traps itself. 44% of its orbital is on one O, with 26% on one H and 8% on one Sr nearby. The O's bond to H, of 1.07 Å, lengthens by 0.28 Å, its bond to Al, of 1.84 Å, shortens by 0.02 Å, its bond to Ca, of 2.57 Å, shortens by 0.02 Å, and its 4 bonds to Sr, of 2.87 to 2.90 Å, change by between −0.40 and +0.59 Å. The O moves 0.59 Å relative to those neighbours.", "With the Fermi level at the valence-band top, the formation energy is 2.42 eV at a charge of 0. By these runs that charge is never stable.", "H₂ is taken as no richer than at 1000 K and 1 bar, and all else is at 0 K. Steam and hydrogen's other gaseous compounds are counted only as solids at 0 K, so in a crystal that hydrogen reduces easily the true formation energy is higher. With the Fermi level less than 2.04 eV above the valence-band top its energy is below zero, so it would form until it had pushed the Fermi level back."]}, "run_times": {"this_property": ["Our DFT code, r²SCAN single point (18 atoms, 36 k-points): 14 s on 4 vCPUs (Intel Xeon).", "Our DFT code, HSE06 single point with band energies (18 atoms, 3×3×3 k-mesh, bands at 2 k-points): 69 s on 16 vCPUs (Intel Xeon).", "Our DFT code, r²SCAN single point with band energies (18 atoms, 75 k-points, bands at 4 k-points): 16 s on 4 vCPUs (Intel Xeon).", "Our DFT code, r²SCAN DFPT Γ-point phonons, permittivity and Born charges with their ground state (18 atoms, 36 k-points, further k-points of its own for the field's response): 35 s on 16 vCPUs (AMD EPYC).", "pydefect, finite-size charge corrections, 20 runs: 2 to 5 s each on 4 vCPUs (AMD EPYC), summing to 59 s.", "Our DFT code, r²SCAN single point, 5 runs (1 k-point): from 35 s (73 atoms, charged cell) to 88 s (73 atoms, spin-polarised) on 4 vCPUs (Intel Xeon), summing to 4.2 min.", "Our DFT code, r²SCAN single point with band energies (18 atoms, 75 k-points, bands at 14 k-points): 32 s on 4 vCPUs (Intel Xeon).", "Its runs, timed or not, include those on the perfect crystal, and any on an element, but not those behind its hull of competing phases."]}}